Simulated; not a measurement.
{"formula": "Pt4GaSn", "space_group": "P4/mmm", "property": "electric field gradients and quadrupole couplings", "method": {"name": "r²SCAN", "program": "dft", "known_error": "These runs use's own PAW data, which differ from the ground state's."}, "notes": ["The gradients are for atoms at rest. Vzz is the tensor's principal value of largest size. A coupling is the size of eQVzz/h, for the isotope's tabulated quadrupole moment Q (Stone, IAEA, INDC(NDS)-0833, 2021).", "Spin–orbit coupling is left out, which can move the gradients at and beside Pt and Sn. In our tests it moved some heavy elements' by next to nothing, and Bi's in Bi₂Se₃ by over half.", "We haven't compared a gradient at Pt with measurement, so the known error doesn't cover it."], "caution": "Some of these results are doubtful; see the notes after them.", "values": {"sites": {"Pt": {"Vzz_1e21_V_per_m2": 19.4, "asymmetry": 0.26, "Vzz_axis": "along c"}, "Ga": {"Vzz_1e21_V_per_m2": -3.36, "asymmetry": 0.0, "isotope": "69Ga", "quadrupole_coupling_size_MHz": 13.9, "highest_NQR_line_MHz": 6.96}, "Sn": {"Vzz_1e21_V_per_m2": -10.3, "asymmetry": 0.0}}}, "structure": {"cell": {"a": 3.957, "c": 6.876}, "sites": [["Pt", "4i", 0, 0.5, 0.2312], ["Ga", "1a", 0, 0, 0], ["Sn", "1d", 0.5, 0.5, 0.5]], "relaxed_in": "r²SCAN", "starting_structure": "a calculated one from the Alexandria database"}, "ground_state": {"method": "r²SCAN", "program": "dft", "energy_above_hull_meV_per_atom": 56, "magnetic_order": "none"}, "notes_on_the_results": {"notes": ["By Löwdin's projections in the DFT code, Pt's d orbitals hold 9.07 electrons, and dxy + dx²−y² − (dxz + dyz)/2 − dz² is −0.06, with z along the axis of Vzz. These counts move charge from anions to cations, so they compare only between sites with like neighbours, and to about 0.03 electron. A positive imbalance makes Vzz more positive, but uneven p orbitals, which aren't counted, often outweigh it.", "The gradient at Pt is what is left of large parts that cancel.", "At Ga and Sn, a coarser mesh of k-points may change the gradient by up to a quarter, or by 0.04 × 10²¹ V/m² where it is small."]}, "run_times": {"this_property": ["r²SCAN single point with electric field gradients (6 atoms, 3,600 k-points): 46 s on 4 vCPUs (Intel Xeon).", "r²SCAN single point with electric field gradients on a coarser k-mesh as a check (6 atoms, 1,728 k-points): 34 s on 4 vCPUs (Intel Xeon).", "r²SCAN single point (6 atoms, 810 k-points): 8 s on 4 vCPUs (AMD EPYC).", "Together these used 5.9 vCPU-minutes."]}}